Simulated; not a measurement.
{"formula": "Sb2S3", "space_group": "P-1", "property": "Seebeck coefficient against doping and temperature", "of": {"carriers": "electrons"}, "method": {"name": "Boltzmann equation at a constant relaxation time, on HSE06's bands with spin–orbit coupling, as our own script fitted them to its levels and r²SCAN's", "program": "The DFT code and BoltzTraP2 26.3.1", "known_error": "In our only tests with gaps over 1 eV in r²SCAN, on three oxides and TiCoSb, whose gaps reach 2.2 eV, it fell short of all 14 measured coefficients, typically by a third. Our checks add no k-points between the lines that a note describes, so a value can occasionally be off by several times what they show, above all where many bands cross near an edge, as in a supercell."}, "notes": ["Each mass is that of one parabolic band with as many electrons and the same conductivity or Seebeck coefficient.", "The values without an axis are for grains of all orientations side by side. In so low a symmetry the axes are the conductivity's principal ones, which are found anew at each doping and temperature.", "While one sign of carrier conducts, the coefficient depends on how the relaxation time changes with energy, and not on its length. The second set of values has scattering in proportion to the density of states, which in doped crystals missed measurements by more, nearly always falling short, and sometimes had the wrong sign.", "The highest power factor is sought among the dopings of 10¹⁷ to 10²¹ per cm³ that give the coefficient the carriers' own sign, and leave the Fermi level within 0.5 eV of the gap.", "Doping only moves the Fermi level in the static crystal's bands, which is crude at 10²¹ per cm³. Phonon drag and polarons are left out, and whether the crystal can be so doped or so heated isn't calculated.", "The remaining notes are on the crystal's structure and ground state.", "The gap in r²SCAN+rVV10 is typically 20 to 30% too narrow, by our tests."], "caution": "The crystal's structure or ground state is in some doubt; see the notes after the results.", "values": {"net_doping_per_cm3": [1e+18, 1e+19, 1e+20, 1e+21], "seebeck_coefficient_microvolt_per_K": {"300 K": [-458, -264, -102, -34], "600 K": [-561, -365, -184, -64], "900 K": [-632, -434, -245, -95]}, "seebeck_coefficient_with_scattering_by_density_of_states_microvolt_per_K": {"300 K": [-409, -215, -55, 35], "600 K": [-491, -294, -108, 31], "900 K": [-550, -352, -160, 3]}, "seebeck_coefficient_by_axis_microvolt_per_K": {"best conducting": {"300 K": [-457, -263, -102, -23], "600 K": [-556, -360, -178, -51], "900 K": [-622, -424, -234, -80]}, "second": {"300 K": [-462, -268, -106, -40], "600 K": [-571, -374, -194, -73], "900 K": [-644, -447, -258, -104]}, "third": {"300 K": [-454, -259, -92, -79], "600 K": [-571, -375, -203, -116], "900 K": [-670, -473, -288, -146]}}, "conductivity_over_relaxation_time_1e18_per_ohm_m_s": {"300 K": [0.051, 0.51, 4.7, 24], "600 K": [0.042, 0.42, 3.8, 20], "900 K": [0.031, 0.31, 2.8, 17]}, "conductivity_over_relaxation_time_by_axis_1e18_per_ohm_m_s": {"best conducting": {"300 K": [0.1, 1.0, 9.3, 43], "600 K": [0.084, 0.83, 7.5, 36], "900 K": [0.059, 0.59, 5.4, 30]}, "second": {"300 K": [0.039, 0.39, 3.7, 23], "600 K": [0.034, 0.34, 3.2, 19], "900 K": [0.026, 0.26, 2.5, 16]}, "third": {"300 K": [0.011, 0.11, 0.93, 6.4], "600 K": [0.0089, 0.088, 0.8, 6.0], "900 K": [0.0072, 0.072, 0.68, 5.5]}}, "fermi_level_above_the_conduction_band_bottom_eV": {"300 K": [-0.07, -0.01, 0.09, 0.28], "600 K": [-0.21, -0.09, 0.05, 0.26], "900 K": [-0.38, -0.2, -0.02, 0.22]}, "conductivity_mass_in_electron_masses": {"300 K": [0.55, 0.56, 0.61, 1.2], "600 K": [0.66, 0.67, 0.74, 1.4], "900 K": [0.91, 0.92, 0.99, 1.6]}, "seebeck_mass_in_electron_masses": {"300 K": [0.76, 0.76, 0.8, 1.1], "600 K": [0.85, 0.85, 0.9, 1.1], "900 K": [0.97, 0.98, 1.0, 1.1]}, "highest_power_factor_over_relaxation_time_1e10_W_per_m_K2_s": {"300 K": 5.0, "600 K": 14, "900 K": 20}, "doping_at_that_power_factor_per_cm3": {"300 K": 6e+19, "600 K": 2e+20, "900 K": 3e+20}, "seebeck_coefficient_at_that_power_factor_microvolt_per_K": {"300 K": -131, "600 K": -141, "900 K": -165}, "gap_of_these_bands_eV": 2.41}, "structure": {"cell": {"a": 6.211, "b": 8.804, "c": 10.501, "alpha": 100.19, "beta": 97.85, "gamma": 89.09}, "sites": [["Sb", "2i", 0.0624, 0.1378, 0.1507], ["Sb", "2i", 0.1632, 0.8184, 0.3454], ["Sb", "2i", 0.42, 0.6965, 0.6632], ["Sb", "2i", 0.3882, 0.3664, 0.8343], ["S", "2i", 0.0593, 0.0904, 0.3766], ["S", "2i", 0.0383, 0.27, 0.8752], ["S", "2i", 0.2321, 0.394, 0.2366], ["S", "2i", 0.2777, 0.4308, 0.6141], ["S", "2i", 0.3106, 0.7678, 0.8841], ["S", "2i", 0.4879, 0.892, 0.2608]], "relaxed_in": "r²SCAN+rVV10", "starting_structure": "a guess, made by putting other elements into another crystal's structure, and relaxing or resizing it with learned potentials"}, "ground_state": {"method": "r²SCAN+rVV10", "program": "dft", "energy_above_hull_meV_per_atom": 39, "magnetic_order": "none"}, "notes_on_the_results": {"notes": ["The bands are r²SCAN's, corrected by a fit to HSE06's own levels at 36 k-points. Near the edges the fit misses a point that is left out of it by about 6 meV, on average.", "The bands have a gap of 2.41 eV, against a gap of 1.95 eV in r²SCAN with spin–orbit coupling.", "Within 0.3 eV of their bottom, the conduction bands have minima at the zone-boundary point k = (0.5, −0.5, 0) (one valley). Here k is in the reciprocal axes of the conventional cell. Valleys with a barrier of under 15 meV between them count as one. Where two bands cross, the interpolation can make the crossing look like a valley.", "The sums count the calculated bands' states within 1.2 eV of the band edges, with BoltzTraP2's limit on the Fermi function's argument (fd._FD_XMAX) set to 60. For the second set, our script finds the mean squared velocity at each energy in bins of 0.005 meV, on up to eight randomly shifted k-meshes.", "BoltzTraP2 interpolated the bands from 1,084 k-points that symmetry leaves distinct, and misses further points near the edges by about 1 meV. The crystal's lattice planes lie up to 10.2 Å apart, so each k-point near a band edge was put on a line of 12 across the zone, at right angles to those planes. As a check, the sums were repeated with lines of half as many, and with a Fourier series that is smoother from one line to the next, each time with other random shifts. That changes the given tables of Seebeck coefficients and conductivities by 3% or less, with a coefficient's size taken as at least 86 μV/K and at most 500.", "The remaining notes are on the crystal's structure and ground state.", "The crystal lies 39 meV per atom above another structure of this formula, one from the Materials Project in space group Pnma, whose strongest bonds, judged by their lengths, form chains."]}, "run_times": {"this_property": ["r²SCAN single point (20 atoms, 24 k-points): 18 s on 4 vCPUs (AMD EPYC).", "r²SCAN single point (20 atoms, 72 k-points): 14 s on 16 vCPUs (AMD EPYC).", "r²SCAN single point with band energies, 3 runs (20 atoms, 24 k-points): from 9 s (bands at 15 k-points) to 14 s (bands at 45 k-points) on 16 vCPUs (AMD EPYC), summing to 36 s.", "r²SCAN+SOC single point with band energies, 9 runs (20 atoms, 24 k-points): from 23 s (bands at 6 k-points) to 77 s (bands at 74 k-points) on 16 vCPUs (AMD EPYC), summing to 8.0 min.", "Gaussian-process model of a hybrid's correction to the bands, 3 runs: 2 to 4 s each on 4 vCPUs (AMD EPYC), summing to 9 s.", "HSE06+SOC single point with band energies, 4 runs (20 atoms, 8 k-points, light settings): from 78 s (bands at 6 k-points) to 2.0 min (bands at 9 k-points) on 32 vCPUs (AMD EPYC), summing to 6.6 min.", "r²SCAN+SOC single point with band energies, 10 runs (20 atoms, 24 k-points): from 62 s (bands at 72 k-points) to 3.8 min (bands at 71 k-points) on 16 vCPUs (Intel Xeon), summing to 22 min.", "BoltzTraP2, band interpolation and Boltzmann transport, 3 runs (20 atoms, 19 bands): from 11 s (859 irreducible k-points) to 33 s (1,084 irreducible k-points) on 4 vCPUs (AMD EPYC), summing to 62 s.", "BoltzTraP2, band interpolation and search for valleys (20 atoms, 19 bands, 378 irreducible k-points): 4 s on 4 vCPUs (AMD EPYC).", "Together these used 12 vCPU-hours."]}}